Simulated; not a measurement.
{"formula": "MgNi2RhC", "space_group": "P4/mmm", "property": "Bader charges", "method": {"name": "r²SCAN, with Bader's analysis of the density", "program": "our DFT code", "known_error": "In our tests on over 100 crystals, our DFT code's and VASP's mean charges of an element differed by 0.01 e in the median, and by about 0.3 e at most, in perchlorates, where our DFT code's match a calculation with all the electrons."}, "notes": ["A Bader charge is not an oxidation state: in a salt it's usually smaller, and in an alloy it also counts how the atoms share the space.", "Our own script averages the atoms' charges, and gives any maximum of the density on a bond between two like atoms of a non-metal or metalloid to those atoms.", "Electrons between the atoms, as in an electride, count as an atom's unless the density has a maximum there."], "caution": "The crystal's structure or ground state is in some doubt; see the notes after the results.", "structure": {"cell": {"a": 3.809, "c": 4.001}, "sites": [["Mg", "1a", 0, 0, 0], ["Ni", "2e", 0, 0.5, 0.5], ["Rh", "1c", 0.5, 0.5, 0], ["C", "1d", 0.5, 0.5, 0.5]], "relaxed_in": "r²SCAN", "starting_structure": "a calculated one from the Alexandria database"}, "values": {"mean_charges_e": {"Mg": 1.61, "Ni": -0.02, "Rh": -0.56, "C": -1.0}, "mean_basin_volumes_Å3": {"Mg": 5.4, "Ni": 13.1, "Rh": 18.6, "C": 8.0}}, "ground_state": {"method": "r²SCAN", "program": "our DFT code", "energy_above_hull_meV_per_atom": 35, "magnetic_order": "antiferromagnetic", "kind_of_order_is_decided_in_this_method": false}, "notes_on_the_results": {"notes": ["The remaining notes are on the crystal's structure and ground state.", "The magnetic order is undecided, since the lowest states are too close to rank with confidence. DFT often gives a metal weak moments that the real one lacks, so this one's may not be real."]}, "run_times": {"this_property": ["Our DFT code, r²SCAN single point with Bader charges (5 atoms, 1,452 k-points, spin-polarised): 74 s on 4 vCPUs (AMD EPYC)."]}}